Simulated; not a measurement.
{"title": "H₂O breaking the Si–O back bond of (*O)₂SiF₂, on amorphous SiO₂ with 4.1 OH per nm², at site 2", "sort": "cleavage of a back bond", "process": "chemical etching, by neutral molecules or atoms in a vacuum, with no ions, light or solvent", "equation": "(*O)₂SiF₂ + H₂O(g) → (*O)SiF₂(OH) + *OH", "notation": "A star marks an atom that is bound to the rest of the solid, a dot a dangling bond, and (g) one molecule or atom in the gas.", "surface": "amorphous SiO₂ with 4.1 OH per nm². On the reacting Si atom, F and F took the place of OH and OH. The values are those of this slab's site 2 alone, and a glass's other sites can differ widely, even with the same formula.", "molecules": ["H₂O, water"], "series": [{"series": "A molecule breaks one of a surface atom's bonds (the proton's relay: none; the surface: amorphous SiO₂ with 4.1 OH per nm²; the site: 2; the bond: to *O (a back bond); the atom's end groups: F₂; the atom's bonds to the solid: 2)", "what_changes": "the etchant", "here": "H₂O"}, {"series": "A molecule breaks one of a surface atom's bonds (the etchant: H₂O; the proton's relay: none; the surface: amorphous SiO₂ with 4.1 OH per nm²; the site: 2; the bond: to *O (a back bond); the atom's bonds to the solid: 2)", "what_changes": "the atom's end groups", "here": "F₂"}, {"series": "A molecule breaks one of a surface atom's bonds (the etchant: H₂O; the proton's relay: none; the atom's end groups: F₂; the atom's bonds to the solid: 2; the kind of bond: one to the solid)", "what_changes": "the surface and its site", "here": "amorphous SiO₂ with 4.1 OH per nm²; site 2; (*O)₂SiF₂; bond to *O (a back bond)"}, {"series": "A molecule breaks one of a surface atom's bonds (the etchant: H₂O; the proton's relay: none; the surface: amorphous SiO₂ with 4.1 OH per nm²; the site: 2; the atom's end groups at first: F₂; the kind of bond: one to the solid; the earlier steps' gas: HF)", "what_changes": "the number of earlier steps on that atom", "here": "0, (*O)₂SiF₂, bond to *O (a back bond)"}], "method": {"slab": "The slab was cut from a glass that the learned potential PET-MAD-S 1.6 quenched from the melt, and that r²SCAN+rVV10 relaxed to zero stress. Its lower part is held, and the cut bonds there are capped with H or OH. That potential chose which silanols to condense, and annealed the top, and r²SCAN+rVV10 then chose among several forms. For this record DFT relaxed all but the 34 held atoms of the slab's 99 (Si₂₉H₁₀O₅₈F₂), in a periodic cell of 12.05 by 12.04 Å at 91° (1.45 nm²) that is 25 Å high.", "dft": "Plane-wave PAW DFT, with a cutoff of 570 eV (around which the plane waves fade out), the Γ point alone, Gaussian smearing of 0.01 eV and a dipole correction. Each gas is one molecule in a box, at the same cutoff. Structures were converged on r²SCAN+rVV10's own forces, to 0.03 eV/Å unless a doubt says otherwise, by our optimiser, in which a learned potential only chooses the next point. Each energy is then a single point with a search for lower electronic states, magnetic ones included. The values in HSE06-D3(BJ), rev-vdW-DF2, RPBE and ωB97M-V are such single points on r²SCAN+rVV10's structures, and not those methods' own minima or saddles. RPBE has no dispersion term, so can put a state that dispersion binds, as it does a large adsorbed molecule, far too high.", "search": "Paths were searched with the potential PET-MAD (PET-MAD-S 1.6, learned from r²SCAN without spin), with D3(BJ) added. From 2 choices of reacting atoms it relaxed 176 poses with the bonds half made, tried to climb from 26 of them to saddles, and drove the bonds from 16 other starts, and found 38 paths, repeats included. 7 of the lowest paths were then tried in DFT. The record gives one that runs downhill from the gas if there is one, and otherwise the lowest, preferring those without side reactions. Each saddle has a negative curvature in DFT, and was followed down on both sides. A lower path, or another reaction altogether, may exist. Any barrier between the gas and the path's start wasn't searched for in DFT. Beside those counts, a second search from 36 new starts, with another learned potential, offered DFT two further paths. The lowest product was also sought by a second search, from new starts. DFT also relaxed an adsorbed form that was built from a like step's. That gave the adsorbed complex.", "clusters": "A value “on a cluster” is the slab's in ωB97M-V, plus the named method's less ωB97M-V's on H6F2O3Si2, which is cut from each structure around the reacting atoms, with H on its 4 cut bonds. A gas is its own cluster. Those runs are the DFT code's, all-electron and scalar-relativistic, with the functionals in x2c-TZVPPall with added diffuse functions, and with no counterpoise correction. CCSD(T) is on restricted Hartree–Fock orbitals, with a frozen core and frozen natural orbitals, in x2c-TZVPPall, and MP2 adds the step to x2c-QZVPPall with diffuse functions, without extrapolating. Whatever the cluster leaves out, such as most of a molecule's binding by dispersion, stays the hybrid's. As a test of the cut, the change from r²SCAN+rVV10 to ωB97M-V in the barrier differs by 0.04 eV between cluster and slab, or 3% of that value. The lowest product has a cluster of its own, around its reacting atoms and any other changed bonds, which is cut from the surface before the step too. No test of that cut is given.", "zero_point_terms": "They are harmonic, from the vibrations of 9 atoms at and around the reacting bonds, with all the others held.", "warnings": "The optimiser's points go through the program's interface for dynamics, which can warn of a trajectory's energy whenever the search jumps to an unrelated structure. A real change of electronic state at a given structure shows against its single point, and is then listed as a doubt."}, "known_errors": ["Where 17 saddles from the same search were set against experiments, mostly for small molecules on silicon and metals, r²SCAN+rVV10's energy from the gas was off by 0.38 eV on average (70% of their mean size), and too low in 16. Against seven measured activation energies of eliminations from silanes, halodisilanes and germanes in the gas, r²SCAN+rVV10 with zero-point terms was off by 0.18 eV on average (8%), and missed our mark on the changes between like reactions (0.28 eV off, or about 100% of their mean size). On those molecules ωB97M-V (7%) and CCSD(T) (5%) met our marks. The highest step of one atom's removal didn't predict the measured activation energies of eight whole etches of Si and SiO₂, and missed our mark. Three of those, all by halogens or their atoms, had a stage for which no path to a stable product was found, and the other five were off by 0.8 eV on average (about 80%).", "In a random 44 steps with a whole barrier, a harder search from another seed moved that by a mean 0.04 eV (3%), and lowered no highest saddle by over 0.05 eV, but in two it found only a barrier 0.3 or 0.5 eV (5 or 48%) higher. Of eight with a partial or stray path, it lowered one by 1.05 eV (75% of those barriers' mean). Of 11 with no barrier, it gave a saddle in one. ", "Energies are electronic ones, extrapolated to no smearing, with no zero-point, thermal or entropy terms and no spin–orbit coupling. They hold for this slab and coverage, and the slab's size wasn't varied for this case."], "doubts": ["This is one patch of 1.5 nm² of one glass, whose sites differ from each other and from other patches'. It has strained small rings, and hollows about 5 Å deep.", "Some of these results are doubtful; see the notes after them."], "reacting_bonds": {"mechanism_searched": "The reacting Si atom gains OH, and the O atom from which it parts gains H.", "site_and_mechanism": "directly", "bonds_to_form": ["Si72–O100", "O70–H101"], "bonds_to_break": ["O100–H101", "Si72–O70"]}, "outcome": "One saddle was found on the path.", "values": [{"quantity": "barrier", "definition": "The energy of the saddle less that of the adsorbed complex. The path itself starts 0.45 eV above the latter, and no barrier between those two was calculated.", "eV": {"r²SCAN+rVV10": 1.44, "CCSD(T) on a cluster": 1.61, "HSE06-D3(BJ)": 1.39, "rev-vdW-DF2": 1.35, "RPBE": 1.41, "ωB97M-V": 1.52}, "agreement": "The slab's 4 methods with dispersion span 0.17 eV, or 12% of r²SCAN+rVV10's value.", "zero_point_term_to_add_eV": {"r²SCAN+rVV10": -0.12}}, {"quantity": "saddle's energy from the gas", "definition": "The energy of the saddle less that of the reactants apart. It's negative where the saddle lies below the gas's level.", "eV": {"r²SCAN+rVV10": 0.61, "CCSD(T) on a cluster": 0.86, "HSE06-D3(BJ)": 0.62, "rev-vdW-DF2": 0.58, "RPBE": 0.99, "ωB97M-V": 0.75}, "agreement": "The slab's 4 methods with dispersion agree on the sign, and span 0.17 eV, or 28% of r²SCAN+rVV10's value. RPBE, without dispersion, has the same sign as r²SCAN+rVV10.", "zero_point_term_to_add_eV": {"r²SCAN+rVV10": -0.01}}, {"quantity": "reverse barrier", "definition": "The energy of the saddle less that of the path's end.", "eV": {"r²SCAN+rVV10": 0.85, "CCSD(T) on a cluster": 1.02, "HSE06-D3(BJ)": 0.84, "rev-vdW-DF2": 0.79, "RPBE": 0.87, "ωB97M-V": 0.95}, "agreement": "The slab's 4 methods with dispersion span 0.16 eV, or 19% of r²SCAN+rVV10's value.", "zero_point_term_to_add_eV": {"r²SCAN+rVV10": -0.09}}, {"quantity": "adsorption energy", "definition": "The energy of the adsorbed complex less that of the reactants apart. It's negative where the gas binds, before it reacts. Only places near the reacting sites were searched.", "eV": {"r²SCAN+rVV10": -0.83, "CCSD(T) on a cluster": -0.76, "HSE06-D3(BJ)": -0.77, "rev-vdW-DF2": -0.76, "RPBE": -0.42, "ωB97M-V": -0.76}, "agreement": "The slab's 4 methods with dispersion agree on the sign, and span 0.07 eV, or 8% of r²SCAN+rVV10's value. RPBE, without dispersion, has the same sign as r²SCAN+rVV10.", "zero_point_term_to_add_eV": {"r²SCAN+rVV10": 0.11}}, {"quantity": "reaction energy", "definition": "The energy of the path's end less that of the reactants apart. It's negative where the step releases energy. The product is the minimum in which this path ends, and may not be the lowest.", "eV": {"r²SCAN+rVV10": -0.24, "CCSD(T) on a cluster": -0.16, "HSE06-D3(BJ)": -0.22, "rev-vdW-DF2": -0.21, "RPBE": 0.12, "ωB97M-V": -0.2}, "agreement": "The slab's 4 methods with dispersion agree on the sign, and span 0.04 eV, or 17% of r²SCAN+rVV10's value. RPBE, without dispersion, has the opposite sign to r²SCAN+rVV10.", "zero_point_term_to_add_eV": {"r²SCAN+rVV10": 0.08}}, {"quantity": "reaction energy to the lowest product found", "definition": "The same equation's energy, to the lowest product of a separate search over sites and conformers, which a learned potential proposed and DFT relaxed. No path to that product was calculated. This case's series take this value. Its route or site: directly. In it O60 is bonded to H101 and Si46; Si72 is bonded to O100, F99, F98 and O70; O100 is bonded to H102 and Si72; H101 is bonded to O60.", "eV": {"r²SCAN+rVV10": -0.4, "CCSD(T) on a cluster": -0.31, "HSE06-D3(BJ)": -0.42, "rev-vdW-DF2": -0.44, "RPBE": -0.35, "ωB97M-V": -0.36}, "agreement": "The slab's 4 methods with dispersion agree on the sign, and span 0.08 eV, or 20% of r²SCAN+rVV10's value. RPBE, without dispersion, has the same sign as r²SCAN+rVV10."}], "rate_constants": {"about": "log₁₀ of rates in s⁻¹ over one saddle at one site, by harmonic transition-state theory. Each takes its method's energies, and r²SCAN+rVV10's quantum vibrations of the atoms that the zero-point terms cover, with those under 50 cm⁻¹ raised to that. The spread is that of the methods with dispersion. It isn't the whole error, since tunnelling, other paths, anharmonic motion and the other atoms' entropy are left out. None is given where a barrier is too low for the theory, or from a molecule that the method binds by under 3kT. They haven't been checked against measurements, and aren't rates of growth or etching.", "tables": [{"of": "From the gas over the saddle. It's for a free site and an ideal gas at 1 Torr, and holds while adsorbed molecules mostly desorb again. None is given where they would mostly fill the site.", "rates": [{"celsius": 250, "log10_per_second": {"r²SCAN+rVV10": -3.7, "CCSD(T) on a cluster": -6.0, "HSE06-D3(BJ)": -3.7, "rev-vdW-DF2": -3.4, "RPBE": -7.3, "ωB97M-V": -5.0}, "spread_in_decades": 2.6}, {"celsius": 600, "log10_per_second": {"r²SCAN+rVV10": -1.4, "CCSD(T) on a cluster": -2.8, "HSE06-D3(BJ)": -1.4, "rev-vdW-DF2": -1.2, "RPBE": -3.6, "ωB97M-V": -2.2}, "spread_in_decades": 1.6}]}, {"of": "From the adsorbed complex over the saddle. The molecule can desorb instead, so this doesn't rank gases by how readily they react.", "rates": [{"celsius": 25, "log10_per_second": {"r²SCAN+rVV10": -9.8, "CCSD(T) on a cluster": -12.7, "HSE06-D3(BJ)": -9.0, "rev-vdW-DF2": -8.2, "RPBE": -9.3, "ωB97M-V": -11.1}, "spread_in_decades": 4.5}, {"celsius": 250, "log10_per_second": {"r²SCAN+rVV10": -0.3, "CCSD(T) on a cluster": -1.9, "HSE06-D3(BJ)": 0.2, "rev-vdW-DF2": 0.6, "RPBE": 0.0, "ωB97M-V": -1.0}, "spread_in_decades": 2.5}, {"celsius": 600, "log10_per_second": {"r²SCAN+rVV10": 4.8, "CCSD(T) on a cluster": 3.8, "HSE06-D3(BJ)": 5.0, "rev-vdW-DF2": 5.3, "RPBE": 4.9, "ωB97M-V": 4.3}, "spread_in_decades": 1.5}]}, {"of": "Backwards from the path's end over the saddle.", "rates": [{"celsius": 25, "log10_per_second": {"r²SCAN+rVV10": -0.4, "CCSD(T) on a cluster": -3.4, "HSE06-D3(BJ)": -0.3, "rev-vdW-DF2": 0.5, "RPBE": -0.8, "ωB97M-V": -2.2}, "spread_in_decades": 3.9}, {"celsius": 250, "log10_per_second": {"r²SCAN+rVV10": 5.0, "CCSD(T) on a cluster": 3.3, "HSE06-D3(BJ)": 5.1, "rev-vdW-DF2": 5.5, "RPBE": 4.8, "ωB97M-V": 4.0}, "spread_in_decades": 2.2}, {"celsius": 600, "log10_per_second": {"r²SCAN+rVV10": 7.9, "CCSD(T) on a cluster": 6.9, "HSE06-D3(BJ)": 7.9, "rev-vdW-DF2": 8.2, "RPBE": 7.7, "ωB97M-V": 7.2}, "spread_in_decades": 1.3}]}]}, "notes": ["The search met a form of the surface 0.03 eV below the one that it began from, and energies count from the lower. A state that doesn't share that form may be too high by about as much."], "states": {"about": "All of these are r²SCAN+rVV10's, unless a key names another method. An atom's number is its place in the cell, and a bonded neighbour is any atom within about 1.3 times the sum of the covalent radii, which at a saddle can be a mere contact. Energies count from the surface before the step, with any arriving gas far away. An imaginary wavenumber is from DFT's curvature along a direction that the optimiser's model gave, so its size is a lower limit. Stiff vibrations are the harmonic ones above 1300 cm⁻¹, of the atoms around the reacting bonds alone. A slab's gap and edges are those of the whole thin slab at its k-points, surface states and underside included, so they aren't the material's own. Where a molecule has no bound empty level, its LUMO is a state of its box. The dipole is the whole cell's, and is positive where its positive end is on top.", "in_order": [{"state": "the surface before the step", "is": "a minimum", "lengths_Å": {"Si72–O70": 1.61}, "bonded_neighbours_Å": {"O70": "Si72 1.61, Si79 1.63", "Si72": "F99 1.58, F98 1.58, O60 1.59, O70 1.61"}, "bader_charges_e": {"O70": -1.67, "Si72": 3.38}, "gap_eV": {"r²SCAN+rVV10": 6.33, "HSE06-D3(BJ)": 7.44}, "band_edges_from_the_vacuum_eV": {"r²SCAN+rVV10": {"highest_filled": -8.3, "lowest_empty": -1.97}, "HSE06-D3(BJ)": {"highest_filled": -9.23, "lowest_empty": -1.78}}, "dipole_e_Å": -0.55, "angles_deg": {"Si72–O70–Si79": 125}}, {"state": "the arriving gas", "is": "a molecule of H₂O", "lengths_Å": {"O100–H101": 0.96}, "stiff_vibrations_per_cm": [1643, 3811, 3912], "bonded_neighbours_Å": {"O100": "H101 0.96, H102 0.96", "H101": "O100 0.96"}, "bader_charges_e": {"O100": -1.14, "H101": 0.57}, "homo_lumo_gap_eV": {"r²SCAN+rVV10": 7.22, "HSE06-D3(BJ)": 7.97}}, {"state": "the adsorbed complex", "is": "a minimum off the path, the lowest that was found with the gas whole, which may lie at another site", "energy_eV": -0.83, "lengths_Å": {"O100–H101": 0.96, "O100–H97": 1.85, "H102–O94": 1.86}, "stiff_vibrations_per_cm": [1656, 3502, 3846], "bonded_neighbours_Å": {"O94": "H95 0.96, Si74 1.63", "H97": "O96 0.97", "O100": "H101 0.96, H102 0.98", "H101": "O100 0.96", "H102": "O100 0.98"}, "bader_charges_e": {"O94": -1.45, "H97": 0.66, "O100": -1.2, "H101": 0.59, "H102": 0.63, "sum over the atoms from the gas": 0.03}, "gap_eV": {"r²SCAN+rVV10": 6.43, "HSE06-D3(BJ)": 7.54}, "dipole_e_Å": -0.28}, {"state": "the path's start", "is": "a minimum", "energy_eV": -0.38, "lengths_Å": {"Si72–O100": 2.12, "O70–H101": 2.44, "O100–H101": 0.96, "Si72–O70": 1.62}}, {"state": "the saddle", "is": "a saddle", "energy_eV": 0.61, "lengths_Å": {"Si72–O100": 1.72, "O70–H101": 1.22, "O100–H101": 1.19, "Si72–O70": 1.93}, "angles_deg": {"H101–O100–Si72": 84, "O70–Si72–O100": 73, "O100–H101–O70": 128, "Si72–O70–H101": 75}, "imaginary_wavenumber_per_cm": 983, "stiff_vibrations_per_cm": [1982, 3293], "bonded_neighbours_Å": {"O70": "H101 1.22, Si79 1.61, Si72 1.93", "Si72": "F99 1.60, F98 1.61, O60 1.63, O100 1.72, O70 1.93", "O100": "H102 0.99, H101 1.19, Si72 1.72", "H101": "O100 1.19, O70 1.22"}, "bader_charges_e": {"O70": -1.58, "Si72": 3.37, "O100": -1.42, "H101": 0.65, "sum over the atoms from the gas": -0.08}, "gap_eV": {"r²SCAN+rVV10": 6.42, "HSE06-D3(BJ)": 7.57}, "dipole_e_Å": -0.5}, {"state": "the path's end", "is": "a minimum", "energy_eV": -0.24, "lengths_Å": {"Si72–O100": 1.6, "O70–H101": 0.96, "O100–H101": 2.07, "Si72–O70": 3.01}, "stiff_vibrations_per_cm": [3566, 3766], "bonded_neighbours_Å": {"O70": "H101 0.96, Si79 1.62", "Si72": "F99 1.57, F98 1.60, O100 1.60, O60 1.61", "O100": "H102 0.97, Si72 1.60", "H101": "O70 0.96"}, "bader_charges_e": {"O70": -1.46, "Si72": 3.37, "O100": -1.49, "H101": 0.62, "sum over the atoms from the gas": -0.2}, "gap_eV": {"r²SCAN+rVV10": 6.39, "HSE06-D3(BJ)": 7.52}, "dipole_e_Å": -0.61}]}, "structures": {"about": "Positions in Å of the reacting groups and the atoms that hold them, with the vacuum along +z. The minima and saddles are r²SCAN+rVV10's. The slab is periodic in its plane, so two bonded atoms may be printed a cell apart.", "the path's start": "O60 8.01 5.94 13.06; O70 9.86 6.65 15.11; Si72 8.57 5.83 14.57; Si79 11.44 6.36 14.97; F98 9.25 4.36 14.51; F99 7.45 5.49 15.66; O100 7.80 7.79 14.82; H101 8.13 8.31 15.55; H102 6.94 8.15 14.56", "the saddle": "O60 7.94 6.04 13.15; O70 9.68 7.03 14.72; Si72 7.86 6.39 14.75; Si79 11.20 6.49 14.82; F98 8.39 5.22 15.72; F99 6.30 6.12 15.01; O100 7.86 7.97 15.40; H101 9.02 7.95 15.17; H102 7.30 8.76 15.18", "the path's end": "O60 7.77 5.99 13.11; O70 9.78 7.57 14.51; Si72 7.15 6.12 14.60; Si79 11.14 6.74 14.83; F98 8.07 5.20 15.54; F99 5.73 5.45 14.63; O100 7.17 7.52 15.36; H101 9.21 7.81 15.25; H102 6.93 8.40 15.01"}, "notes_on_the_results": {"doubts": ["The path's start lies 0.45 eV above the adsorbed complex. No path up to it was converged, so a higher saddle may lie there."]}, "run_times": ["r²SCAN+rVV10 relaxation, with the learned potential PET-MAD choosing the steps, 13 runs (99 to 102 atoms): 45 to 216 s each on 16 vCPUs (AMD EPYC, AMD EPYC 9755, Intel Xeon).", "r²SCAN+rVV10 single point, with a search for lower electronic states, 16 runs (99 to 102 atoms): 41 to 214 s each on 16 vCPUs (AMD EPYC, AMD EPYC 9755, Intel Xeon).", "search for the lowest product with the learned potential PET-MAD and D3(BJ) (102 atoms): 859 s on 16 vCPUs (AMD EPYC).", "search for the step's paths with the learned potential PET-MAD and D3(BJ) (102 atoms): 4,440 s on 16 vCPUs (AMD EPYC).", "starts for a second search with the learned potential PET-MAD and D3(BJ) (102 atoms): 477 s on 8 vCPUs (AMD EPYC).", "searches for saddles and their ends with a learned potential, and not DFT (102 atoms): 122 s on one shared H100.", "single points on a second search's paths with the learned potential PET-MAD and D3(BJ) (102 atoms): 202 s on 4 vCPUs (AMD EPYC).", "r²SCAN+rVV10 relaxation of a molecule in the DFT code, with the learned potential PET-MAD choosing the steps (3 atoms): 12 s on 8 vCPUs (AMD EPYC).", "r²SCAN+rVV10 single point of a molecule in the DFT code, with a search for lower electronic states (3 atoms): 12 s on 8 vCPUs (AMD EPYC).", "r²SCAN+rVV10 search for saddles and their ends in the DFT code, with the learned potential PET-MAD choosing the steps (102 atoms): 1,270 s on 16 vCPUs (AMD EPYC).", "first guesses at the step's saddles with the learned potential PET-MAD and D3(BJ) (102 atoms): 371 s on 16 vCPUs (AMD EPYC).", "relaxations with a learned potential, and not DFT (102 atoms): 57 s on one shared H100.", "checks of the proposed structures with the learned potential PET-MAD and D3(BJ) (102 atoms): 25 s on 8 vCPUs (AMD EPYC).", "rev-vdW-DF2 single point, with a search for lower electronic states, 2 runs (99 to 102 atoms): 50 to 69 s each on 16 vCPUs (AMD EPYC, AMD EPYC 9755).", "RPBE single point, with a search for lower electronic states, 2 runs (99 to 102 atoms): 46 to 51 s each on 16 vCPUs (AMD EPYC, AMD EPYC 9755).", "HSE06-D3(BJ) single point, with a search for lower electronic states (102 atoms): 11 s on one H200.", "ωB97M-V single point, with a search for lower electronic states (102 atoms): 21 s on one H200.", "rev-vdW-DF2 single point of a molecule in the DFT code, with a search for lower electronic states (3 atoms): 13 s on 8 vCPUs (AMD EPYC).", "RPBE single point of a molecule in the DFT code, with a search for lower electronic states (3 atoms): 6 s on 8 vCPUs (AMD EPYC).", "HSE06-D3(BJ) single point of a molecule in the DFT code, with a search for lower electronic states (3 atoms): 12 s on 8 vCPUs (AMD EPYC).", "ωB97M-V single point of a molecule in the DFT code, with a search for lower electronic states (3 atoms): 32 s on 8 vCPUs (AMD EPYC).", "HSE06-D3(BJ) single point, with a search for lower electronic states (99 atoms): 12 s on one H100.", "ωB97M-V single point, with a search for lower electronic states (99 atoms): 22 s on one H100.", "rev-vdW-DF2 single points on 3 structures in the DFT code, with a search for lower electronic states (102 atoms): 205 s on 16 vCPUs (AMD EPYC 9755).", "RPBE single points on 3 structures in the DFT code, with a search for lower electronic states (102 atoms): 153 s on 16 vCPUs (AMD EPYC 9755).", "HSE06-D3(BJ) single points on 3 structures in the DFT code, with a search for lower electronic states (102 atoms): 36 s on one H100.", "ωB97M-V single points on 3 structures in the DFT code, with a search for lower electronic states (102 atoms): 67 s on one H100.", "r²SCAN+rVV10 force constants by finite differences in the DFT code, 4 runs (99 to 102 atoms): 598 to 722 s each on 16 vCPUs (AMD EPYC, AMD EPYC 9755, Intel Xeon).", "r²SCAN+rVV10 force constants by finite differences in the DFT code (3 atoms): 34 s on 8 vCPUs (AMD EPYC).", "single points of a molecule or a capped cluster in HSE06-D3(BJ), ωB97M-V, r²SCAN+rVV10, in a triple-zeta basis, in the DFT code, 7 runs (3 to 13 atoms): 4 to 16 s each on 8 vCPUs (AMD EPYC, AMD EPYC 9755, Intel Xeon).", "CCSD(T) of a molecule or a capped cluster in a triple-zeta basis, with MP2 in a quadruple-zeta one, in the DFT code, 6 runs (10 to 13 atoms): 34 to 60 s each on 16 vCPUs (AMD EPYC, AMD EPYC 9755).", "CCSD(T) of a molecule or a capped cluster in a triple-zeta basis, with MP2 in a quadruple-zeta one, in the DFT code (3 atoms): 4 s on 8 vCPUs (AMD EPYC)."]}